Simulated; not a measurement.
{"formula": "TiPd12Al3", "space_group": "P4/mmm", "property": "relaxed structure and formation energy", "method": {"name": "r²SCAN", "program": "dft", "known_error": "On alloys and other crystals with few anions or none in our tests, it missed measured formation enthalpies by 0.05 eV per atom and volumes by 1.5% on average. Its competing phases and elements may have used any of our builds. Put on one zero, their energies agreed within 0.13 meV per atom in nine of ten, but about one magnetic run in fifty ended in another state."}, "notes": ["A learned potential took the relaxation's first steps, and DFT finished it. No distortion of lower symmetry was looked for, except any that an order of spins or orbitals brings, so the crystal may be unstable against one.", "The hull is built from a list of measured and predicted phases of these elements, in the same method. Most of those were relaxed by a learned potential and then loosely by DFT, which in a few left the potential's cell as it was.", "In our tests the cohesive energies of 22 transition metals missed by 0.4 eV per atom on average, and a compound carries its elements' errors in proportion.", "The states at the Fermi level are averaged over about 0.1 eV.", "A label such as Pd1 counts that element's sites, in the structure's order.", "The formation energy is relative to ω-Ti (lower in r²SCAN than its usual form), fcc Pd (ferromagnetic in r²SCAN, unlike the real metal; the moments lower that metal by about 10 meV per Pd atom) and fcc Al.", "Our list of phases has no other structure of this formula, so none was compared."], "structure": {"cell": {"a": 3.883, "c": 15.467}, "sites": [["Ti", "1a", 0, 0, 0], ["Pd", "1c", 0.5, 0.5, 0], ["Pd", "1d", 0.5, 0.5, 0.5], ["Pd", "2h", 0.5, 0.5, 0.2495], ["Pd", "4i", 0, 0.5, 0.1247], ["Pd", "4i", 0, 0.5, 0.3749], ["Al", "1b", 0, 0, 0.5], ["Al", "2g", 0, 0, 0.2536]], "relaxed_in": "r²SCAN", "before_relaxation": {"source": "a calculated one from the Alexandria database", "space_group": "P4/mmm", "cell": {"a": 3.916, "c": 15.62}, "sites": [["Ti", "1a", 0, 0, 0], ["Pd", "1c", 0.5, 0.5, 0], ["Pd", "1d", 0.5, 0.5, 0.5], ["Pd", "2h", 0.5, 0.5, 0.2497], ["Pd", "4i", 0, 0.5, 0.1248], ["Pd", "4i", 0, 0.5, 0.3749], ["Al", "1b", 0, 0, 0.5], ["Al", "2g", 0, 0, 0.253]]}}, "values": {"formation_energy_eV_per_atom": -0.631, "energy_above_hull_meV_per_atom": 29, "cohesive_energy_eV_per_atom": 4.67, "band_gap_eV": 0.0, "states_at_fermi_level_per_eV_per_atom": 0.64, "unenhanced_sommerfeld_coefficient_mJ_per_K2_per_mol_of_atoms": 1.51, "density_g_per_cm3": 10.01, "volume_Å3_per_atom": 14.57, "magnetic_order": "none", "dimensions_of_bonding": 3, "is_polar": false, "nearest_neighbours_Å": {"Pd–Al": 2.7, "Pd–Pd": 2.74, "Ti–Pd": 2.74}, "neighbours": {"Ti": "12 Pd (8 at 2.74 and 4 at 2.75 Å) [cuboctahedron]", "Pd1": "8 Pd at 2.74 Å and 4 Ti at 2.75 Å [cuboctahedron]", "Pd2 and Pd3": "8 Pd at 2.74 to 2.75 Å and 4 Al at 2.75 Å [cuboctahedron]", "Pd4": "8 Pd (4 at 2.74 and 4 at 2.75 Å), 2 Ti at 2.74 Å and 2 Al at 2.78 Å [cuboctahedron]", "Pd5": "4 Al (2 at 2.70 and 2 at 2.74 Å) and 8 Pd (2 at 2.74 and 6 at 2.75 Å) [cuboctahedron]", "Al1 and Al2": "12 Pd at 2.70 to 2.78 Å [cuboctahedron]"}, "shortest_distances_of_other_pairs_Å": {"Al–Al": 3.81, "Ti–Ti": 3.88, "Ti–Al": 3.92}, "lowest_mixture_of_other_formulas": [{"formula": "Pd5Al2", "space_group": "Pnma", "share_of_atoms": 0.438, "formation_energy_eV_per_atom": -0.731, "structure_is_by_analogy": true}, {"formula": "TiPd5", "space_group": "Cmmm", "share_of_atoms": 0.375, "formation_energy_eV_per_atom": -0.491, "structure_is_by_analogy": true}, {"formula": "Pd2Al", "space_group": "Pnma", "share_of_atoms": 0.188, "formation_energy_eV_per_atom": -0.828, "structure_is_from": "the Materials Project"}], "energy_above_that_mixture_meV_per_atom": 29}, "notes_on_the_results": {"notes": ["The relaxed crystal is itself among the listed phases, one from Alexandria.", "No lower state came from starting with parallel spins."]}, "run_times": {"relaxation_and_ground_state": ["The learned potential PET-MAD, first guess at the structure, which DFT may not use (16 atoms): 7 s on 4 vCPUs (AMD EPYC).", "r²SCAN single point, 2 runs (16 atoms): 15 s (243 k-points, light settings) and 16 s (36 k-points, spin-polarised) on 4 vCPUs (Intel Xeon).", "r²SCAN single point, 3 runs (16 atoms): from 10 s (243 k-points, spin-polarised, light settings) to 17 s (864 k-points) on 16 vCPUs (Intel Xeon), summing to 38 s.", "r²SCAN relaxation (16 atoms, 196 k-points, 5 steps): 9 s on 16 vCPUs (Intel Xeon).", "r²SCAN single point with band energies (16 atoms, 196 k-points, bands at 111 k-points): 12 s on 16 vCPUs (Intel Xeon).", "Together these used 18 vCPU-minutes."]}}